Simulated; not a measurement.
{"formula": "LaPdAgAu", "space_group": "R3m", "property": "electric field gradients and quadrupole couplings", "method": {"name": "r²SCAN", "program": "our DFT code", "known_error": "These runs use's own PAW data, which differ from the ground state's."}, "notes": ["The gradients are for atoms at rest. Vzz is the tensor's principal value of largest size. A coupling is the size of eQVzz/h, for the isotope's tabulated quadrupole moment Q (Stone, IAEA, INDC(NDS)-0833, 2021).", "Spin–orbit coupling is left out, which can move the gradients at and beside Au. In our tests it moved some heavy elements' by next to nothing, and Bi's in Bi₂Se₃ by over half."], "caution": "Some of these results are doubtful; see the notes after them.", "structure": {"cell": {"a": 4.651, "c": 14.287}, "sites": [["La", "3a", 0, 0, 0], ["Pd", "3a", 0, 0, 0.2126], ["Ag", "3a", 0, 0, 0.5114], ["Au", "3a", 0, 0, 0.7819]], "relaxed_in": "r²SCAN", "starting_structure": "a calculated one from the Alexandria database"}, "values": {"sites": {"La": {"Vzz_1e21_V_per_m2": -5.87, "asymmetry": 0.0, "isotope": "139La", "quadrupole_coupling_size_MHz": 29.2, "highest_NQR_line_MHz": 6.26}, "Pd": {"Vzz_1e21_V_per_m2": 9.7, "asymmetry": 0.0, "isotope": "105Pd", "quadrupole_coupling_size_MHz": 155, "highest_NQR_line_MHz": 46.4}, "Ag": {"Vzz_1e21_V_per_m2": 9.64, "asymmetry": 0.0}, "Au": {"Vzz_1e21_V_per_m2": 18.2, "asymmetry": 0.0, "Vzz_axis": "along c (towards a neighbouring La)", "isotope": "197Au", "quadrupole_coupling_size_MHz": 241, "highest_NQR_line_MHz": 121}}}, "ground_state": {"method": "r²SCAN", "program": "our DFT code", "energy_above_hull_meV_per_atom": 61, "magnetic_order": "none"}, "notes_on_the_results": {"notes": ["By Löwdin's projections in our DFT code, Au's d orbitals hold 9.65 electrons, and dxy + dx²−y² − (dxz + dyz)/2 − dz² is 0.00, with z along the axis of Vzz. These counts move charge from anions to cations, so they compare only between sites with like neighbours, and to about 0.03 electron. A positive imbalance makes Vzz more positive, but uneven p orbitals, which aren't counted, often outweigh it.", "The gradient at Pd is what is left of large parts that cancel. In our repeats of gradients over 0.3 × 10²¹ V/m² that passed our other checks, our DFT code's and VASP's sizes differed by over a quarter at 3 of 36 sites of Pd.", "The gradient at Au is less sure than the known error says. Those of linear gold(I) were 11 to 38% too small, and those of square-planar gold(III) up to 1.9 mm/s off, most of all where the measured one is near zero.", "At La, Pd and Ag, a coarser mesh of k-points may change the gradient by up to a quarter, or by 0.04 × 10²¹ V/m² where it is small."]}, "run_times": {"this_property": ["Our DFT code, r²SCAN single point with electric field gradients (4 atoms, 12,096 k-points): 5.0 min on 4 vCPUs (Intel Xeon).", "Our DFT code, r²SCAN single point with electric field gradients on a coarser k-mesh as a check (4 atoms, 5,488 k-points): 2.2 min on 4 vCPUs (Intel Xeon).", "Our DFT code, r²SCAN single point (4 atoms, 14×14×14 k-mesh): 94 s on 4 vCPUs (Intel Xeon).", "Together these used 35 vCPU-minutes."]}}